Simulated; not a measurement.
{"formula": "YMgIn", "space_group": "P-62m", "property": "electron–phonon coupling and superconductivity", "method": {"name": "Harmonic phonons and their coupling to the electrons by linear response in r²SCAN, without spin–orbit coupling, and then the isotropic Eliashberg equations, with an assumed μ* of 0.13, the conventional value (arXiv:cond-mat/9604124), which we take at the phonons' root mean square energy", "program": "dft", "known_error": "In our tests on 39 superconductors it gave 0.3 to 5.5 times the measured transition temperature, and typically 1.3 times, on 20 its λ was typically 1.5 times the value inferred from experiment, and a few metals that hardly superconduct, or don't, got transitions of up to 12 K."}, "notes": ["The mesh of phonons stands for a supercell 14 Å wide. The electrons' smearing of 0.4 eV, with which the phonons were calculated, can hide a weak charge-density wave. For the sums over the Fermi surface, the phonons and their coupling were interpolated onto a much denser mesh.", "A transition temperature of zero means that none was found down to 0.1 K."], "caution": "Some of these results are doubtful; see the notes after them.", "structure": {"cell": {"a": 7.523, "c": 4.666}, "sites": [["Y", "3f", 0.4341, 0, 0], ["Mg", "3g", 0.7587, 0, 0.5], ["In", "1a", 0, 0, 0], ["In", "2d", "1/3", "2/3", 0.5]], "relaxed_in": "r²SCAN", "starting_structure": "a calculated one from the Materials Project"}, "values": {"electron_phonon_coupling_lambda": 0.08, "lambda_by_the_element_that_moves": {"Y": 0.04, "Mg": 0.01, "In": 0.03}, "three_lowest_branches_share_of_lambda_percent": 20, "most_strongly_coupled_share_of_the_zone_that_gives_half_of_lambda_percent": 14, "superconducting_temperature_K": 0.0, "superconducting_temperature_at_other_mu_star_K": {"0.10": 0, "0.16": 0}, "superconducting_temperature_anisotropic_K": 0.0, "sommerfeld_coefficient_with_phonon_enhancement_mJ_per_K2_per_mol_of_formula_units": 0.96, "states_of_both_spins_at_fermi_level_per_eV_per_atom": 0.13, "plasma_energy_eV": 1.7, "root_mean_square_fermi_speed_1e6_m_per_s": 0.47, "coupling_weighted_logarithmic_mean_phonon_energy_meV": 14, "coupling_weighted_root_mean_square_phonon_energy_meV": 16, "lambda_times_mean_square_phonon_energy_meV2": 22, "phonon_energy_below_which_half_of_lambda_lies_meV": 16, "highest_phonon_energy_meV": 35}, "ground_state": {"method": "r²SCAN", "program": "dft", "energy_above_hull_meV_per_atom": 0, "magnetic_order": "none"}, "notes_on_the_results": {"notes": ["With an eighth of the points on the mesh for the Fermi surface, λ comes out 3% lower. The full mesh's density of states is within 3% of the converged one. The phonons' own mesh wasn't refined. At q = (0, 0, 0.5) and q = (0.5, 0, 0.5) in the reciprocal axes of the cell that is given, where a distortion would double the primitive cell, the phonons are merely interpolated, so an instability there could be missed."]}, "run_times": {"this_property": ["r²SCAN single point, 2 runs (9 atoms): 7 s (45 k-points) and 19 s (539 k-points) on 4 vCPUs (AMD EPYC).", "r²SCAN relaxation (9 atoms, 200 k-points, 2 steps): 14 s on 4 vCPUs (AMD EPYC).", "r²SCAN DFPT electron–phonon coupling with its ground state, Boltzmann resistivity and Eliashberg equations (9 atoms, 96 k-points, 12-point q-mesh, 2,592-point fine k- and q-mesh): 17 min on 60 vCPUs (Intel Xeon).", "Together these used 18 vCPU-hours."]}}